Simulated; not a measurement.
{"step": "H2* + F* → HF* + H*", "face": "ε-TaN(10-11)", "about": "Part of a network of reactions for the thermal atomic layer deposition of TaN on itself. The slab was cut from the crystal at rev-vdW-DF2's lattice (a = 5.210, c = 2.913 Å), and is 9.2 Å thick, with its lowest 58% of atoms held and N outermost. In rev-vdW-DF2 it had the lowest surface energy of 12 endings with the film's own formula, of 4 low-index faces that aren't polar, each in its smallest cell. In rev-vdW-DF2's tests of this slab with Cl, CO and an adatom, a finer k-mesh than the energies' moved an energy of adsorption by up to 0.02 eV (0.7%), a wider cell (where the site was the same) by 0.006 eV (0.3%), and more held layers by 0.03 eV (1.1%), where the percentages are of those energies' mean size. Vibrations are taken on a rigid slab, so by the reduced mass the stretch of a bond to one of its N, other than H's, can be a quarter or more too low. The film is taken to be this form of the crystal, though it may grow in another, or be amorphous.", "method": "Plane-wave PAW DFT in our DFT code. rev-vdW-DF2 made the structures and vibrations, from starts that learned potentials proposed, and r²SCAN+rVV10, optB88-vdW and RPBE are single points on those structures. optB88-vdW is close kin to rev-vdW-DF2, so their agreement shows little, and RPBE has no dispersion, so it binds large fragments too weakly. A star marks what is adsorbed. Each fragment is alone in its cell on a clean face, where a film that grows is crowded and rough. Energies are electronic, with no zero-point energy unless they say so. The slab is Ta48N48, with its lowest 56 atoms held, in a cell of 1.12 nm² by 25 Å, with a dipole correction. Its k-mesh is 2×2 shifted for structures and 3×3 shifted for energies, which are extrapolated from a Gaussian smearing of 0.2 eV. Each energy had a search for lower electronic states. rev-vdW-DF2's also tested for a magnet, and the other methods have spin only where it found one. Wavenumbers are with the slab held still, so by the reduced mass the stretch of a bond to one of its atoms is too low, by up to about half where that atom is much the lighter. Reactants and products are each at their lowest found, and apart, from runs that aren't among those timed here. For a metal complex that any cycle doses, a whole silane, H2, O2, O3 and N2O, that is only among the forms in which it lands from the gas. Atoms count as bonded within 1.22 times the sum of their covalent radii plus 0.1 Å, and hollows of different stacking aren't told apart.", "search": "The learned potential PET-MAD began 36 scans and 80 guesses with the bonds half made, and refined the lowest, which it also tried at 24 other places. Another learned potential climbed from 32 copies of the lowest tops. DFT tried 2 of the lowest paths, and a lower one may exist. Moves between sites and conformers are taken to be faster than the step. One calculator jumped between all these structures, which is the likely cause of any warning on its trajectory's energy.", "known_errors": ["Against 15 barriers of small molecules on Ru, Rh, Ir and NiAl, derived from measurements (three are those of functionals that match molecular beams, one of them RPBE), the mean absolute error was 0.41 eV (46% of the mean size) in rev-vdW-DF2, 0.50 (55%) in r²SCAN+rVV10, 0.35 (39%) in optB88-vdW and 0.16 (18%) in RPBE. On average rev-vdW-DF2 put the 7 from the gas 0.56 eV (77%) too low, the 5 splittings on the surface 0.29 eV (31%) too low and the 3 recombinations 0.28 eV (22%) too high. In rev-vdW-DF2, 29 differences between them of over 0.2 eV (0.87 on average) were 58% off, and 86% had the right sign. So rev-vdW-DF2 missed our pass mark (0.2 eV and 25%, with differences under 50% off and 85% right in sign). RPBE met it. Trends between faces are barely tested. No measured case had a halogen, a precursor or a large ligand, or was on Mo or a silicide.", "A random 162 steps were searched again on PET-MAD alone, about three times as hard and from another seed. In rev-vdW-DF2 its top was over 0.1 eV lower (about 14% of a typical barrier) in 24, and that much higher in 11. Only 10 of the lower ones were converged saddles that lead to the products, and those were at most 0.5 eV lower.", "As a test of the program alone, VASP made r²SCAN+rVV10 single points on the same structures for 1099 steps of smaller fragments without spin. Its barriers differed from our DFT code's by a mean 0.004 eV (0.6% of their mean size), and by at most 0.03."], "outcome": "The top is a saddle that was converged on DFT's forces, with a negative curvature along its mode. DFT relaxations from its two sides gave the structures before and after it. Those could stop at 0.05 eV/Å, so either may be a shelf and no true minimum.", "in_rev-vdW-DF2": {"apart": {"F*": "F to 1 Ta", "H*": "H to 2 Ta"}, "along_the_path": {"before": {"eV_against_the_top_on_the_structures_mesh": -0.91, "parting_H1–H2_Å": 0.8, "forming_H2–F3_Å": 2.31, "bonded": "H to 1 Ta (×2); F to 1 Ta"}, "top": {"eV_against_the_top_on_the_structures_mesh": 0.0, "parting_H1–H2_Å": 1.02, "forming_H2–F3_Å": 1.19, "bonded": "H to 2 Ta; H to 1 Ta; F to 1 Ta"}, "after": {"eV_against_the_top_on_the_structures_mesh": -0.2, "parting_H1–H2_Å": 2.03, "forming_H2–F3_Å": 0.95, "bonded": "H to 2 Ta; F to 1 Ta"}}, "at_the_top": {"bonds_to_the_slab_Å": {"H1–Ta(s)": [2.02, 2.18], "H2–Ta(s)": [2.17], "F3–Ta(s)": [2.17]}, "own_bonds_Å": {"H2–F3": 1.19}, "bader_charge_e": -0.66, "bader_charges_e": {"H1": -0.43, "H2": 0.46, "F3": -0.69}, "work_function_eV": {"clean": 4.28, "with_it": 4.36}, "d_band_centre_of_the_bonded_atoms_when_clean_eV": 0.93, "largest_move_of_a_slab_atom_Å": 0.09, "wavenumbers_cm-1": "790i 68 139 457 502 765 1099 1454 1736", "structure_Å": "H1 0.00 0.00 0.47; H2 -0.75 0.26 1.12; F3 -1.63 0.98 1.45; Ta(s) 0.31 -1.03 -1.24; Ta(s) -0.99 1.68 -0.50"}}, "notes": ["H2* has no energy, as it relaxed to 2 H*.", "HF* has no energy, as it relaxed to F* + H*."], "run_times": ["a search for a fragment's poses with the learned potential PET-MAD (98 atoms): 335 s on 16 vCPUs (AMD EPYC).", "a search for a step's saddles with the learned potential PET-MAD (99 atoms): 2,883 s on 16 vCPUs (AMD EPYC).", "rev-vdW-DF2 search for a saddle and its ends in our DFT code, with the learned potential PET-MAD choosing the steps (99 atoms): 1,005 s on 16 vCPUs (AMD EPYC).", "rev-vdW-DF2 relaxation of a slab in our DFT code (96 atoms): 72 s on 16 vCPUs (AMD EPYC).", "rev-vdW-DF2 single point on a slab in our DFT code, with a search for lower electronic states, 3 runs (96 to 99 atoms): 51 to 1,028 s each on 16 vCPUs (AMD EPYC, Intel Xeon).", "r²SCAN+rVV10 single point on a slab in our DFT code, with a search for lower electronic states, 2 runs (96 to 99 atoms): 363 to 514 s each on 16 vCPUs (Intel Xeon).", "optB88-vdW single point on a slab in our DFT code, with a search for lower electronic states, 2 runs (96 to 99 atoms): 78 to 311 s each on 16 vCPUs (AMD EPYC, Intel Xeon).", "RPBE single point on a slab in our DFT code, with a search for lower electronic states, 2 runs (96 to 99 atoms): 90 to 153 s each on 16 vCPUs (Intel Xeon).", "searches for saddles and their ends with a learned potential, and not DFT (99 atoms): 33 s on one shared H100.", "rev-vdW-DF2 force constants of an adsorbate by finite differences in our DFT code (99 atoms): 892 s on 16 vCPUs (Intel Xeon)."]}